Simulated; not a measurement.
{"formula": "PbOs(PO4)2", "space_group": "C2/m", "property": "effective masses", "method": {"name": "r²SCAN without spin–orbit coupling or phonons, as the bare bands' conductivity masses, averaged over each edge's carriers at 300 K", "program": "Our DFT code and BoltzTraP2 26.3.1"}, "notes": ["A carrier's mass is the harmonic mean over directions.", "The distance to the next band is the least at one k-point, among the states within 0.1 eV of the edge.", "The masses are averaged over magnetic domains.", "Spin–orbit coupling on its heavy atoms can change the masses markedly.", "The moments are held in their order, which a real crystal may have lost at 300 K. Another order, even of nearly the same energy, can halve or double a heavy mass.", "The remaining notes are on the crystal's structure and ground state.", "The magnetic orders were compared without spin–orbit coupling, which is strong on Os, and can change which is lowest.", "r²SCAN can choose the wrong magnetic order, or give one to a crystal that really has none."], "caution": "Some of these results are doubtful; see the notes after them.", "values": {"electron_mass_mₑ": 6.4, "electron_masses_by_direction_mₑ": {"at 9° from the normal to the ab plane": 3.8, "at 9° from a": 7.0, "along b": 15}, "electron_density_of_states_mass_mₑ": 6.4, "effective_density_of_conduction_states_at_300_K_per_cm3": 4e+20, "distance_to_the_next_conduction_band_of_its_spin_eV": 0.1, "hole_mass_mₑ": 2.2, "hole_masses_by_direction_mₑ": {"along c": 1.0, "along b": 2.9, "normal to the bc plane": 26}, "hole_density_of_states_mass_mₑ": 4.0, "effective_density_of_valence_states_at_300_K_per_cm3": 2e+20, "distance_to_the_next_valence_band_of_its_spin_eV": 0.51}, "structure": {"cell": {"a": 8.039, "b": 5.218, "c": 7.553, "beta": 93.85}, "sites": [["Pb", "2a", 0, 0, 0], ["Os", "2c", 0, 0, 0.5], ["P", "4i", 0.3677, 0, 0.7128], ["O", "4i", 0.2408, 0, 0.5511], ["O", "4i", 0.3022, 0, 0.895], ["O", "8j", 0.0217, 0.2561, 0.303]], "relaxed_in": "r²SCAN", "starting_structure": "a calculated one from the Alexandria database"}, "ground_state": {"method": "r²SCAN", "program": "our DFT code", "energy_above_hull_meV_per_atom": 17, "magnetic_order": "antiferromagnetic"}, "repeats": [{"of": "a calculation of effective masses", "report": ["Carrier masses, on the structure that our DFT code relaxed, by BoltzTraP2 on VASP's bands in r²SCAN without spin–orbit coupling, whose gap is 0.68 eV. They are averaged over the carriers in all of a band edge's valleys at 300 K, with one relaxation time, and over magnetic domains.", "Electrons: 3.86 mₑ at 10° from the normal to the ab plane, 6.92 at 10° from a and 14.8 along b, with a harmonic mean of 6.37. Their density-of-states mass, with all bands and valleys, is 6.45 mₑ. At the edge's own wavevector, the next band of its spin lies 0.31 eV higher. Among the states within 0.1 eV of the edge, that vertical distance falls to about 0.10 eV.", "Holes: 1.01 mₑ along c, 2.60 along b and 30.1 normal to the bc plane, with a harmonic mean of 2.13. Their density-of-states mass, with all bands and valleys, is 4.01 mₑ. At the edge's own wavevector, the next band of its spin lies 0.73 eV lower. Among the states within 0.1 eV of the edge, that vertical distance falls to about 0.47 eV.", "The magnetic cell is twice as large as the crystal's primitive cell. That folds the bands, so the next band can be the same one, brought from another wavevector.", "Each run chooses its own uniform k-mesh, which here has 180 points, so part of any difference from another run may be the mesh's."], "run_times": {"this_calculation": ["BoltzTraP2, band interpolation and Boltzmann transport (24 atoms, 6 bands, 624 irreducible k-points): 11 s on 4 vCPUs (Intel Xeon)."]}}], "notes_on_the_results": {"notes": ["The gap of these bands, 0.60 eV, is well under HSE06's, 1.93, so their edges may be other states than the real ones, or have other shapes.", "The magnetic cell is twice as large as the crystal's primitive cell. That folds the bands, so the next band can be the same one, brought from another wavevector.", "The remaining notes are on the crystal's structure and ground state.", "Without a U, the gap in r²SCAN of a compound with moments on an open d shell can be several times too narrow."], "on_the_method": {"known_error": "We have no test on magnets or on bands as narrow as its electrons', whose masses depend strongly on the functional, and whose real carriers often hop as small polarons."}}, "run_times": {"this_property": ["Our DFT code, r²SCAN single point with band energies, 5 runs (24 atoms, 128 k-points, spin-polarised): from 48 s (bands at 91 k-points) to 1.7 min (bands at 304 k-points) on 16 vCPUs (Intel Xeon), summing to 6.8 min.", "BoltzTraP2, band interpolation and Boltzmann transport (24 atoms, 6 bands, 618 irreducible k-points): 7 s on 4 vCPUs (Intel Xeon).", "Together these used 1.8 vCPU-hours."]}}